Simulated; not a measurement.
{"formula": "Cs3GdSb2O6", "space_group": "P-3m1", "property": "Mössbauer parameters", "of": {"nucleus": "121Sb"}, "method": {"name": "r²SCAN", "program": "dft", "known_error": "In our tests its isomer shifts missed 16 measured ones by 0.5 mm/s on average, and its quadrupole couplings missed 83 measured ones of various elements, three of them Sb's, by 10% in the median."}, "notes": ["The parameters are for atoms at rest. Velocities are for the γ ray of 37.13 keV. The coupling is eQVzz, for the ground level's tabulated quadrupole moment Q of −543 mb (Stone, IAEA, INDC(NDS)-0833, 2021).", "The hyperfine field rests on the calculated magnetic order, leaves out its orbital and dipolar parts, and isn't given as a value. At Sb in Pd₂MnSb it was 15% too large (Phys. Rev. C 13, OSTI 7362589).", "The isomer shift is against InSb, from the density at the nucleus by a straight line that is fitted to the measured shifts of 16 sites. In our tests that line put InSb itself at +0.47 mm/s, and not at zero. How well it ranks similar crystals hasn't been tested.", "Spin–orbit coupling is left out, which can move the gradients at and beside Gd and Sb. In our tests it moved some heavy elements' by next to nothing, and Bi's in Bi₂Se₃ by over half.", "The gradients are those of the magnetic state, whose order, uneven filling of the orbitals or slight distortion can give a site a gradient or an asymmetry that the structure's symmetry forbids.", "The remaining notes are on the crystal's structure and ground state.", "The gap in r²SCAN is typically 20 to 30% too narrow, by our tests.", "r²SCAN can choose the wrong magnetic order, or give one to a crystal that really has none."], "caution": "The crystal's structure or ground state is in some doubt; see the notes after the results.", "structure": {"cell": {"a": 6.294, "c": 7.9}, "sites": [["Cs", "1a", 0, 0, 0], ["Cs", "2d", "1/3", "2/3", 0.3267], ["Gd", "1b", 0, 0, 0.5], ["Sb", "2d", "1/3", "2/3", 0.7822], ["O", "6i", 0.1749, 0.8251, 0.6692]], "relaxed_in": "r²SCAN", "starting_structure": "a guess, made by putting other elements into another crystal's structure, and relaxing or resizing it with learned potentials"}, "values": {"sites": {"Sb": {"isomer_shift_mm_per_s": 0.51, "quadrupole_coupling_mm_per_s": 12.7, "Vzz_1e21_V_per_m2": -29.0, "asymmetry": 0, "Vzz_axis": "along c", "contact_hyperfine_field_T": null}}}, "ground_state": {"method": "r²SCAN", "program": "dft", "energy_above_hull_meV_per_atom": 0, "magnetic_order": "ferromagnetic", "kind_of_order_is_decided_in_this_method": false}, "notes_on_the_results": {"notes": ["At Sb the calculation gives a contact hyperfine field of +1.1 T, counted as positive along the crystal's net spin moment.", "By Löwdin's projections, Sb's valence shell holds 1.44 s and 2.12 p electrons, of which the p orbital along the axis of Vzz holds 0.97 electrons, and the two across it 0.58 each on average. These counts move charge from anions to cations, so they compare only between sites with like neighbours, and to about 0.03 electron. In our tests such counts followed large changes of a gradient, but not always those of about 10%. In a few test crystals an s electron was worth about −19 mm/s of shift, and a p electron +1.", "The remaining notes are on the crystal's structure and ground state.", "The magnetic order is undecided, since the lowest states are too close to rank with confidence.", "The gap depends on the order: in r²SCAN and on the same k-points, another state, with opposed spins and no net moment, has a gap that is 0.10 eV wider."]}, "run_times": {"this_property": ["r²SCAN single point with electric field gradients (12 atoms, 144 k-points, spin-polarised): 2.5 min on 4 vCPUs (Intel Xeon).", "r²SCAN single point (12 atoms, 144 k-points, spin-polarised): 3.0 min on 4 vCPUs (Intel Xeon).", "Together these used 22 vCPU-minutes."]}}